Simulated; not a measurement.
{"material": "amorphous SiO₂/largely crystalline HfO₂ with an oxide layer of 75% Ce and 25% Ac", "family": "dipole layers between amorphous silica and largely crystalline hafnia", "design": {"dopant": "Ac", "codopant": "Ce", "share": 75}, "added_cations_1e14_per_cm2": {"Ac": 1.81, "Ce": 5.44}, "method": "Learned potentials made this structure. NEP89 quenched the two films, and PET-MAD relaxed them, and then, with every mass set to 25 u, melted the middle of the stack at 5000 K, held it at 3200 K for 4.5 ps, cooled it to 1400 K in 9 ps and then to 100 K, and relaxed it. r²SCAN at 500 eV (PAW, Γ point, dipole correction) then relaxed it for up to 12 steps, towards 0.12 eV/Å. Atoms tagged 0 stayed where the potentials put them, and those tagged 2 moved as one body. The undoped stacks' and crystalline oxides' values were calculated beforehand in the DFT code, with the same PAW files. A threshold shift is the vacuum step of a blank, which is the same stack with a layer of HfO₂, less this stack's.", "check_against_measurements": "This method missed its check: for six elements, differences between mean shifts were 0.32 V off, where 0.25 was allowed and predicting no change gives 0.44. That supports a large change's direction, and not its size. The other quantities are unchecked. No measured shift was compared for Ac. No measured shift was compared for Ce.", "limits": "There is no silicon channel, gate metal or fixed charge, and the layer was put at the interface by hand. The potentials have no explicit long-range electrostatics. PET-MAD's energies favour large dipoles more than r²SCAN's do, so it probably exaggerates differences between layers. The slab's free faces can set its gap. The melt's height is fixed by an assumed volume for each oxide, which the added thickness mostly repeats.", "note": "This is one small glass. Its step scatters from glass to glass by 0.6 to 1.2 V, depending on the layer, so only the mean of many is a prediction. A state's shares are as the DFT code divides it among the atoms, and another division would give other shares.", "zero_of_the_shifts": "The blank only adds HfO₂ to HfO₂, which should shift nothing, yet its vacuum step lies 0.26 ± 0.05 V from that of the stack with no layer, for an unknown cause. So the zero of these shifts is unsure by about that much, and those from the blank were mostly more negative than the measured ones.", "threshold_shift_of_all_cells_V": {"mean": -0.595, "standard_error": 0.069, "cells": 121, "mean_from_the_stack_with_no_layer": -0.328}, "r2SCAN": {"vacuum_step_hafnia_less_silica_eV": -0.417, "slab_gap_eV": 0.651, "highest_filled_state_shares": {"O": 0.95, "Si": 0.0, "Hf": 0.04, "Ce": 0.0, "Ac": 0.0}, "lowest_empty_state_shares": {"O": 0.03, "Si": 0.0, "Hf": 0.0, "Ce": 0.96, "Ac": 0.0}, "threshold_shift_V": -0.13, "largest_force_left_eV_per_angstrom": 0.115, "dopants": {"Ac": {"effective_coordination_number": 5.41, "oxygen_bond_angstrom": 2.483, "share_of_its_oxygens_on_Si": 0.55, "share_of_its_oxygens_on_Hf": 0.45}, "Ce": {"effective_coordination_number": 5.26, "oxygen_bond_angstrom": 2.257, "share_of_its_oxygens_on_Si": 0.45, "share_of_its_oxygens_on_Hf": 0.55}}, "Si_O_Si_bridges": 39, "oxygens_on_one_Si": 18, "O_O_bonds": 0}, "structure_from_the_learned_potentials": {"cell_angstrom": [10.5, 10.5, 30.0], "elements": "O O Si Si O O O O O Si O O O Si Si Si O O Si O Si O O Si O Si O Si O O O O O O O Si Si O Si O Si Si Si O O O Si Si O Si O O O O Si O O Si O O O O O O Si O O O O O Si O Hf O O O O Hf Hf Hf O O O O O Hf O Hf O Hf O O O O Hf Hf O O Hf O O O Hf Hf Hf O O O O Hf O O Hf O O Hf Hf O O O O O O O O Hf O Hf O O O O Hf O O O Hf Hf O Hf O O Hf O O O O Ce O O O Ce O O Ce O Ce Ce Ce O Ac O Ac O O O O", "tags": "01011100010100111110101100111011011000000010000101000001101110110101001122121222111121212111222212121112122211222112112212211112111212212221121211111111111111111111111", "positions_angstrom": [[4.548, 9.423, 6.482], [9.791, 3.43, 9.596], [1.286, 8.733, 9.091], [0.784, 2.748, 9.841], [5.261, 1.355, 12.654], [3.958, 0.362, 10.536], [8.358, 1.677, 8.652], [8.595, 7.397, 7.945], [8.01, 4.345, 7.757], [3.897, 6.665, 10.386], [7.079, 8.586, 5.992], [1.143, 1.841, 11.137], [4.397, 6.359, 8.869], [4.321, 5.8, 7.372], [5.548, 7.785, 12.503], [4.266, 0.153, 12.136], [8.902, 8.738, 10.224], [4.68, 7.057, 13.629], [2.931, 3.836, 14.723], [0.946, 1.65, 8.634], [9.289, 7.422, 9.426], [2.76, 8.645, 8.403], [6.071, 1.479, 9.914], [6.745, 1.496, 13.346], [8.089, 6.135, 5.766], [7.242, 4.876, 6.413], [7.868, 0.121, 17.553], [4.465, 1.757, 9.894], [7.394, 0.004, 13.516], [6.336, 0.711, 5.51], [5.192, 7.402, 10.974], [2.459, 7.331, 10.635], [6.229, 2.314, 7.549], [9.126, 6.141, 10.464], [3.445, 3.612, 13.209], [0.662, 1.818, 7.023], [0.393, 9.435, 6.416], [3.767, 2.085, 8.484], [6.037, 2.273, 5.952], [2.039, 2.406, 6.447], [8.977, 3.139, 8.221], [6.831, 1.205, 8.55], [1.364, 0.304, 11.667], [0.237, 0.528, 6.117], [6.647, 10.227, 7.929], [4.456, 2.57, 5.811], [3.451, 2.866, 7.066], [9.643, 6.435, 14.731], [1.895, 8.942, 5.974], [4.377, 4.082, 11.972], [9.952, 2.892, 6.938], [6.951, 3.549, 5.44], [3.434, 4.455, 7.349], [9.718, 8.455, 5.823], [8.378, 7.651, 6.358], [3.606, 5.368, 11.353], [1.632, 4.113, 9.972], [3.227, 8.516, 6.829], [0.143, 0.235, 12.75], [1.31, 3.506, 14.816], [4.173, 3.002, 10.813], [3.613, 6.975, 6.502], [3.679, 2.846, 15.735], [1.467, 4.018, 17.507], [6.135, 9.835, 6.432], [0.135, 5.728, 15.853], [0.512, 7.299, 9.267], [9.134, 7.68, 15.673], [0.296, 9.447, 8.029], [5.799, 5.492, 6.806], [0.598, 4.19, 16.208], [1.231, 9.698, 10.465], [1.463, 0.154, 23.03], [5.298, 8.908, 22.551], [10.488, 9.012, 18.282], [0.095, 0.158, 24.503], [1.517, 7.107, 20.912], [9.3, 1.903, 24.13], [1.462, 7.154, 23.029], [9.3, 8.902, 24.133], [5.695, 4.87, 15.792], [5.448, 0.751, 16.87], [4.144, 0.756, 20.003], [2.964, 5.389, 15.12], [5.343, 7.157, 24.509], [9.649, 7.35, 17.674], [8.155, 0.153, 24.559], [5.208, 5.428, 20.486], [2.575, 1.904, 22.746], [4.615, 6.419, 15.479], [0.905, 6.552, 18.405], [10.29, 6.956, 13.318], [0.096, 7.156, 24.504], [8.155, 3.654, 24.557], [4.048, 8.902, 24.134], [6.712, 7.154, 23.035], [7.818, 7.985, 18.38], [0.048, 5.41, 22.546], [9.122, 1.714, 17.349], [7.823, 1.904, 22.747], [7.919, 2.487, 12.77], [5.599, 9.3, 18.913], [7.714, 4.068, 19.14], [1.463, 3.654, 23.03], [4.394, 9.378, 20.544], [8.154, 7.153, 24.56], [5.344, 0.156, 24.508], [7.824, 5.405, 22.746], [9.274, 0.877, 15.416], [7.906, 8.716, 20.321], [7.826, 8.903, 22.747], [5.344, 3.656, 24.509], [4.047, 5.403, 24.135], [5.076, 9.351, 12.586], [6.566, 10.313, 20.929], [4.048, 1.902, 24.136], [9.987, 1.706, 20.516], [4.541, 7.326, 19.999], [0.048, 8.908, 22.547], [5.297, 5.408, 22.552], [3.394, 5.029, 19.757], [0.095, 3.655, 24.502], [2.902, 3.655, 24.557], [5.952, 8.0, 16.185], [0.194, 1.724, 18.614], [5.85, 7.481, 18.137], [6.444, 3.837, 20.776], [6.712, 0.153, 23.036], [6.774, 7.155, 20.974], [7.476, 3.01, 17.369], [1.222, 3.474, 20.846], [2.903, 0.153, 24.558], [2.738, 6.886, 19.039], [0.048, 1.909, 22.544], [2.576, 8.904, 22.743], [1.215, 0.35, 20.906], [9.299, 5.404, 24.132], [6.711, 3.654, 23.035], [5.296, 1.909, 22.551], [5.575, 2.966, 16.386], [9.286, 10.24, 20.485], [2.902, 7.154, 24.556], [0.576, 9.024, 20.203], [2.575, 5.404, 22.745], [8.481, 5.366, 14.307], [8.214, 1.938, 19.396], [9.781, 3.245, 16.109], [0.058, 5.377, 20.255], [10.168, 4.275, 12.316], [9.046, 5.44, 18.5], [2.707, 0.181, 12.625], [6.856, 10.096, 15.842], [3.934, 6.93, 17.397], [9.538, 7.538, 20.347], [0.917, 5.685, 11.239], [7.113, 7.437, 12.682], [6.121, 1.11, 19.041], [8.019, 4.988, 12.291], [9.903, 2.17, 13.922], [6.262, 5.56, 18.751], [8.992, 8.932, 12.514], [5.917, 4.434, 12.266], [2.635, 2.6, 19.058], [4.995, 2.904, 18.356], [2.629, 8.914, 19.545], [6.507, 1.927, 14.887], [9.179, 3.784, 20.569]]}, "structure_after_r2SCAN": {"cell_angstrom": [10.5, 10.5, 30.0], "elements": "O O Si Si O O O O O Si O O O Si Si Si O O Si O Si O O Si O Si O Si O O O O O O O Si Si O Si O Si Si Si O O O Si Si O Si O O O O Si O O Si O O O O O O Si O O O O O Si O Hf O O O O Hf Hf Hf O O O O O Hf O Hf O Hf O O O O Hf Hf O O Hf O O O Hf Hf Hf O O O O Hf O O Hf O O Hf Hf O O O O O O O O Hf O Hf O O O O Hf O O O Hf Hf O Hf O O Hf O O O O Ce O O O Ce O O Ce O Ce Ce Ce O Ac O Ac O O O O", "tags": "01011100010100111110101100111011011000000010000101000001101110110101001122121222111121212111222212121112122211222112112212211112111212212221121211111111111111111111111", "positions_angstrom": [[4.548, 9.423, 6.482], [9.795, 3.431, 9.593], [1.286, 8.733, 9.091], [0.795, 2.764, 9.828], [5.295, 1.376, 12.625], [3.986, 0.362, 10.533], [8.358, 1.677, 8.652], [8.595, 7.397, 7.945], [8.01, 4.345, 7.757], [3.896, 6.696, 10.372], [7.079, 8.586, 5.992], [1.195, 1.866, 11.12], [4.397, 6.359, 8.869], [4.321, 5.8, 7.372], [5.55, 7.794, 12.482], [4.295, 0.165, 12.136], [8.922, 8.78, 10.177], [4.664, 7.03, 13.563], [3.002, 3.791, 14.668], [0.946, 1.65, 8.634], [9.296, 7.442, 9.417], [2.76, 8.645, 8.403], [6.084, 1.496, 9.915], [6.793, 1.518, 13.286], [8.089, 6.135, 5.766], [7.242, 4.876, 6.413], [7.927, 0.12, 17.481], [4.476, 1.761, 9.884], [7.452, 0.034, 13.442], [6.336, 0.711, 5.51], [5.172, 7.474, 10.94], [2.45, 7.354, 10.629], [6.229, 2.314, 7.549], [9.128, 6.18, 10.474], [3.513, 3.599, 13.152], [0.662, 1.818, 7.023], [0.393, 9.435, 6.416], [3.767, 2.085, 8.484], [6.037, 2.273, 5.952], [2.039, 2.406, 6.447], [8.977, 3.139, 8.221], [6.831, 1.205, 8.55], [1.393, 0.33, 11.653], [0.237, 0.528, 6.117], [6.647, 10.227, 7.929], [4.456, 2.57, 5.811], [3.451, 2.866, 7.066], [9.694, 6.389, 14.676], [1.895, 8.942, 5.974], [4.398, 4.108, 11.913], [9.952, 2.892, 6.938], [6.951, 3.549, 5.44], [3.434, 4.455, 7.349], [9.718, 8.455, 5.823], [8.378, 7.651, 6.358], [3.608, 5.398, 11.332], [1.632, 4.139, 9.94], [3.227, 8.516, 6.829], [0.162, 0.28, 12.728], [1.38, 3.439, 14.712], [4.181, 3.033, 10.759], [3.613, 6.975, 6.502], [3.77, 2.798, 15.651], [1.563, 3.98, 17.387], [6.135, 9.835, 6.432], [0.223, 5.663, 15.72], [0.512, 7.299, 9.267], [9.204, 7.644, 15.6], [0.296, 9.447, 8.029], [5.799, 5.492, 6.806], [0.686, 4.145, 16.105], [1.239, 9.707, 10.469], [1.507, 0.185, 22.954], [5.342, 8.94, 22.474], [10.567, 9.052, 18.191], [0.138, 0.189, 24.426], [1.558, 7.135, 20.825], [9.344, 1.935, 24.054], [1.506, 7.186, 22.952], [9.344, 8.934, 24.056], [5.73, 4.888, 15.734], [5.515, 0.754, 16.764], [4.21, 0.737, 19.925], [3.002, 5.343, 15.069], [5.387, 7.188, 24.432], [9.714, 7.382, 17.641], [8.199, 0.185, 24.482], [5.243, 5.437, 20.42], [2.619, 1.935, 22.67], [4.626, 6.416, 15.434], [0.962, 6.53, 18.298], [10.314, 6.884, 13.237], [0.139, 7.188, 24.427], [8.198, 3.686, 24.481], [4.091, 8.934, 24.058], [6.755, 7.186, 22.959], [7.859, 8.008, 18.274], [0.091, 5.441, 22.469], [9.168, 1.706, 17.318], [7.867, 1.936, 22.67], [7.95, 2.518, 12.68], [5.672, 9.299, 18.85], [7.745, 4.091, 19.058], [1.506, 3.686, 22.953], [4.444, 9.357, 20.483], [8.198, 7.185, 24.483], [5.387, 0.187, 24.431], [7.868, 5.436, 22.669], [9.346, 0.852, 15.34], [7.955, 8.746, 20.233], [7.869, 8.935, 22.67], [5.387, 3.687, 24.433], [4.091, 5.435, 24.059], [5.096, 9.366, 12.622], [6.616, 10.334, 20.85], [4.092, 1.934, 24.059], [10.016, 1.751, 20.465], [4.588, 7.33, 19.919], [0.092, 8.94, 22.47], [5.341, 5.44, 22.475], [3.431, 5.042, 19.685], [0.138, 3.687, 24.425], [2.946, 3.686, 24.481], [5.99, 8.001, 16.095], [0.223, 1.766, 18.554], [5.901, 7.486, 18.074], [6.494, 3.864, 20.707], [6.756, 0.184, 22.959], [6.826, 7.192, 20.887], [7.57, 3.043, 17.264], [1.233, 3.496, 20.77], [2.947, 0.185, 24.481], [2.773, 6.89, 18.972], [0.091, 1.94, 22.468], [2.62, 8.936, 22.666], [1.268, 0.404, 20.812], [9.343, 5.435, 24.055], [6.755, 3.686, 22.959], [5.34, 1.941, 22.475], [5.653, 2.986, 16.334], [9.332, 10.272, 20.395], [2.946, 7.185, 24.48], [0.64, 9.073, 20.125], [2.619, 5.436, 22.668], [8.519, 5.321, 14.267], [8.248, 1.955, 19.302], [9.865, 3.195, 16.014], [0.086, 5.392, 20.195], [10.186, 4.264, 12.269], [9.076, 5.464, 18.44], [2.732, 0.198, 12.616], [6.871, 10.074, 15.788], [3.976, 6.952, 17.325], [9.597, 7.58, 20.196], [0.947, 5.696, 11.241], [7.115, 7.412, 12.643], [6.162, 1.105, 19.006], [8.028, 5.031, 12.251], [9.906, 2.165, 13.897], [6.299, 5.574, 18.681], [9.031, 8.925, 12.482], [5.945, 4.467, 12.16], [2.675, 2.576, 19.039], [5.105, 2.904, 18.3], [2.687, 8.922, 19.466], [6.606, 1.977, 14.82], [9.195, 3.789, 20.497]]}, "run_times": ["melt and quench of 2 cells with the learned potential PET-MAD, 64 runs (167 atoms): 2,176 to 5,663 s each on 4 vCPUs (AMD EPYC, Intel Xeon).", "r²SCAN relaxation, 126 runs (167 atoms): 623 to 8,731 s each on 16 vCPUs (AMD EPYC, Intel Xeon).", "HSE06 single point, 4 runs (167 atoms): 1,169 to 1,828 s each on 16 vCPUs (AMD EPYC, Intel Xeon).", "r²SCAN relaxation, with no result as it passed its time limit: 21,604 s on 16 vCPUs (Intel Xeon)."]}